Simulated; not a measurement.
{"formula": "Cs3Cu2Cl5", "space_group": "Pnma", "property": "band gap under pressure", "method": {"name": "r²SCAN+rVV10, from cells of slightly less and more volume with the shape and atoms relaxed, at 0 K", "program": "dft", "known_error": "In our tests of r²SCAN on nine mostly stiff crystals without moments, the gap's dE/d ln V was on average 1.0 eV from the measured one and its dE/dP 7 meV per GPa, though a soft crystal's error per GPa can be many times that."}, "notes": ["The remaining notes are on the crystal's structure and ground state.", "r²SCAN binds monovalent Cu in halides too weakly against divalent Cu and the metal, by 0.3 to 0.5 eV for each Cu atom in our tests against measurement. So it makes the real CuCl, CuBr and CuI unstable, and halides with less Cu too stable.", "r²SCAN+rVV10 puts Cu's and Ag's filled d levels too high, so such a compound's gap is typically 1 to 2 eV too narrow, and can close."], "caution": "Some of these results are doubtful; see the notes after them.", "structure": {"cell": {"a": 9.154, "b": 10.459, "c": 12.788}, "sites": [["Cs", "4c", 0.1011, 0.25, 0.0486], ["Cs", "8d", 0.0402, 0.5116, 0.3182], ["Cu", "4c", 0.202, 0.25, 0.4435], ["Cu", "4c", 0.2627, 0.25, 0.6315], ["Cl", "4c", 0.1773, 0.25, 0.7928], ["Cl", "4c", 0.3018, 0.25, 0.2858], ["Cl", "4c", 0.4686, 0.25, 0.0091], ["Cl", "8d", 0.191, 0.564, 0.051]], "relaxed_in": "r²SCAN+rVV10", "starting_structure": "a measured one from the Crystallography Open Database"}, "values": {"gap_slope_with_pressure_meV_per_GPa": 169, "gap_slope_with_log_volume_eV": -2.99, "least_direct_gap_slope_with_log_volume_eV": -3.07, "hydrostatic_bulk_modulus_GPa": 17.7}, "ground_state": {"method": "r²SCAN+rVV10", "program": "dft", "energy_above_hull_meV_per_atom": 9, "band_gap_eV": 2.9, "magnetic_order": "none"}, "notes_on_the_results": {"notes": ["With 2% less and more volume (steps of 0.02 in ln V), and the shape and atoms relaxed, the pressure changes by +0.37 and −0.33 GPa, which is a bulk modulus of 17.7 GPa. Each 1% of volume changes a by 0.37%, b by 0.29% and c by 0.34%.", "The r²SCAN+rVV10 gap changes by +62 meV when squeezed and by −58 meV when stretched, so dE/d ln V is −2.99 eV and dE/dP is 169.3 meV per GPa.", "The least direct gap changes by +63 meV when squeezed and by −60 meV when stretched, so its dE/d ln V is −3.07 eV and its dE/dP is 173.5 meV per GPa.", "Its elastic constants didn't settle whether the structure is mechanically stable, and these results are for it with its symmetry kept.", "The remaining notes are on the crystal's structure and ground state.", "The crystal's relaxation moved far from the starting structure."]}, "run_times": {"this_property": ["r²SCAN+rVV10 relaxation in a fixed cell, 6 runs (40 atoms, 36 k-points): from 25 s (2 steps) to 98 s (5 steps) on 16 vCPUs, summing to 6.5 min.", "r²SCAN+rVV10 single point with band energies, 3 runs (40 atoms, 8 k-points, bands at 21 k-points): 18 to 46 s each on 16 vCPUs (Intel Xeon), summing to 99 s.", "Together these used 2.2 vCPU-hours."]}}